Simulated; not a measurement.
{"formula": "MnNbO4", "space_group": "C2/m", "property": "Bader charges", "method": {"name": "r²SCAN+U (U = 1.7 eV on Mn), with Bader's analysis of the density", "program": "our DFT code", "known_error": "In our tests on over 100 crystals, our DFT code's and VASP's mean charges of an element differed by 0.01 e in the median, and by about 0.3 e at most, in perchlorates, where our DFT code's match a calculation with all the electrons."}, "notes": ["Sites are numbered by element in the order of the structure's list, and are given only where an element's atoms differ by 0.05 e or more.", "A Bader charge is not an oxidation state: in a salt it's usually smaller, and in an alloy it also counts how the atoms share the space.", "Our own script averages the atoms' charges, and gives any maximum of the density on a bond between two like atoms of a non-metal or metalloid to those atoms.", "The remaining notes are on the crystal's structure and ground state.", "In our tests on oxides, the gap in r²SCAN with a U missed measured ones by 0.5 eV on average, and was about as often too wide as too narrow.", "r²SCAN+U can choose the wrong magnetic order, or give one to a crystal that really has none."], "caution": "The crystal's structure or ground state is in some doubt; see the notes after the results.", "structure": {"cell": {"a": 12.058, "b": 3.858, "c": 6.93, "beta": 106.65}, "sites": [["Mn", "4i", 0.2007, 0, 0.3075], ["Nb", "4i", 0.105, 0, 0.7319], ["O", "4i", 0.0584, 0, 0.3711], ["O", "4i", 0.1314, 0, 0.9955], ["O", "4i", 0.266, 0, 0.6647], ["O", "4i", 0.36, 0, 0.2982]], "relaxed_in": "r²SCAN+U (U = 1.7 eV on Mn)", "starting_structure": "a calculated one from the Alexandria database"}, "values": {"mean_charges_e": {"Mn": 1.89, "Nb": 2.82, "O": -1.18}, "charges_of_unlike_sites_e": {"O1": -1.19, "O2": -1.07, "O3": -1.23, "O4": -1.21}, "mean_basin_volumes_Å3": {"Mn": 8.1, "Nb": 9.7, "O": 14.6}}, "ground_state": {"method": "r²SCAN+U", "program": "our DFT code", "energy_above_hull_meV_per_atom": 27, "magnetic_order": "antiferromagnetic"}, "notes_on_the_results": {"notes": ["The remaining notes are on the crystal's structure and ground state.", "Another structure of this formula, one built by analogy in space group Cmmm, lies 7 meV per atom below the crystal."]}, "run_times": {"this_property": ["Our DFT code, r²SCAN+U single point with Bader charges (24 atoms, 120 k-points, spin-polarised): 37 s on 16 vCPUs (AMD EPYC)."]}}